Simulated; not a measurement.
{"formula": "C4H6EuN3O7", "space_group": "P3_221", "property": "magnetic ground state among collinear orders", "method": {"name": "r²SCAN+rVV10", "program": "dft", "known_error": "On compounds whose moments are Eu's in our tests, it told rightly whether a magnet has a net moment or is an antiferromagnet in 40 of 65, gave a net moment to 25 of the 51 antiferromagnets, and gave moments to all 6 that have no magnetic order."}, "notes": ["The moments are spins alone, and a site's is that within a sphere whose radius is about 0.4 of its atom's shortest bond.", "r²SCAN puts Eu's filled 4f levels too high, which narrows the gap of a compound of divalent Eu or closes it, and its volume can be 5% too small. It also binds trivalent Eu too weakly, by about 0.6 eV for each Eu atom beyond its usual error, in our test against measurement.", "Beside the open 4f shell of trivalent Ce, Eu or Yb, the gap in r²SCAN+rVV10 usually opens at the 4f levels, and was 4 to 8 times too narrow in our tests on five oxides."], "caution": "Some of these results are doubtful; see the notes after them.", "structure": {"cell": {"a": 8.711, "c": 9.732}, "sites": [["Eu", "3a", 0.2253, 0, "2/3"], ["C", "6c", 0.0412, 0.7121, 0.3972], ["C", "6c", 0.098, 0.6219, 0.4952], ["O", "3b", 0.7553, 0, "1/6"], ["O", "6c", 0.0621, 0.465, 0.4768], ["O", "6c", 0.1823, 0.7122, 0.5992], ["O", "6c", 0.3387, 0.5209, 0.6656], ["N", "3a", 0.9263, 0, "2/3"], ["N", "6c", 0.0647, 0.8716, 0.433], ["H", "6c", 0.073, 0.721, 0.8909], ["H", "6c", 0.2893, 0.5986, 0.6489], ["H", "6c", 0.1322, 0.5368, 0.0181]], "relaxed_in": "r²SCAN+rVV10", "starting_structure": "a measured one from the Crystallography Open Database"}, "values": {"magnetic_order": "ferrimagnetic", "kind_of_order_is_decided_in_this_method": false, "net_moment_μB_per_formula_unit": 2.0, "magnetisation_T": 0.11, "site_moments_μB": {"Eu": [5.96, -5.97]}, "list_of_orders": [{"order": "the ground state's order (spins opposed in 2/3 of the Eu–Eu pairs at 4.70 Å and 2/3 at 6.83 Å)", "energy_meV_per_magnetic_atom": -10.1}, {"order": "spins opposed in none of the Eu–Eu pairs at 4.70 Å and 2/3 at 6.83 Å", "energy_meV_per_magnetic_atom": -9.4}, {"order": "spins opposed in all of the Eu–Eu pairs at 4.70 Å and 1/3 at 6.83 Å", "energy_meV_per_magnetic_atom": -4.6}, {"order": "parallel spins", "energy_meV_per_magnetic_atom": 0}]}, "ground_state": {"method": "r²SCAN+rVV10", "program": "dft", "energy_above_hull_meV_per_atom": 148}, "notes_on_the_results": {"notes": ["By their coarse meshes of k-points, the list's energies can be several meV off.", "The crystal's relaxation moved far from the starting structure.", "Its Eu has a moment of about 6 μB, which marks it as trivalent, or nearly so. The real trivalent ion has no moment in its ground state, since its orbital moment, which is left out here, cancels its spin. r²SCAN+rVV10 also puts its one empty majority-spin 4f level at or just above the Fermi level, which closes any real gap or makes it far too narrow.", "The magnetic order is undecided, since the lowest states are too close to rank with confidence. One of them has opposed spins and no net moment, and the values are for another. Spins are opposed in 2/3 of the Eu–Eu pairs at 4.70 Å.", "This is the lowest state found from five collinear starts. The list's distances and energies, per Eu, are from rougher runs with fewer k-points, on the structure relaxed from parallel spins. With the full k-points, this state lies 9.9 meV per Eu below parallel spins. Relaxing the crystal in its magnetic order failed or led to another order, so its structure is not its own minimum. The list leaves out further states, from +1.0 up."]}}